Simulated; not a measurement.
{"formula": "BAs", "crystal": "BAs", "space_group": "F-43m", "property": "how much a point defect lowers the lattice thermal conductivity", "of": {"defect": "Cl on As's site", "site": "4c (0.25, 0.25, 0.25)", "charge": 2, "unpaired_electrons": 0, "guest's_distance_from_that_site_in_r²SCAN_Å": 0.11, "masses_amu": {"Cl": 35.4, "As": 74.9}, "1e20_per_cm3_as_percent_of_the_atoms": 0.14}, "series": ["Defects on As's site in BAs, at a charge of +2, as scatterers of heat", "Cl on As's site in BAs, at each charge, as a scatterer of heat", "Cl on As's site in different crystals, at a charge of +2, as a scatterer of heat"], "method": {"programs": "VASP 6.6.1 for the forces, phono3py 4.13 for three-phonon scattering and the Boltzmann equation, FourPhonon 1.3 for four-phonon scattering, and our own scripts for the sum over the three lowest branches, isotope scattering (by Tamura's formula), relaxations, force constants and T-matrix", "steps": ["The defect's spin and starting structure were taken from a separate search of ours in VASP, among several structures. By that search's energies in r²SCAN, set against HSE06's band edges, this is its stable charge for Fermi levels from 0 to 0.33 eV above the valence-band top, in a gap of 1.83 eV.", "It was relaxed in r²SCAN in supercells of 64 and 216 sites, and from r²SCAN's structure in HSE06 and in PBEsol in 64, each at that method's own lattice constants, in a uniform background charge. Since one k-point can distort a defect in the small supercell, r²SCAN relaxed it there with 4 symmetric ones, and the force that one alone then leaves was taken out of the other two methods' relaxations. Its distances and stretching constants are given for the large supercell in r²SCAN, and for the small one in the other two.", "In each of those, force constants were calculated for the guest and its first neighbours, and for any far-moved or spin-bearing atoms and their neighbours, by moves of ±0.02 Å, with symmetry used for equivalent atoms. In r²SCAN's small supercell that was done for the nearest 17 atoms, out to about the second neighbours, and every method takes the outer ones' part from there. HSE06 and PBEsol take the change from the small supercell to the large one from r²SCAN. Further out, to about 9 Å, the change in the force constants comes from the defect's strain and the pure crystal's third-order constants.", "Each phonon's rate of scattering is the T-matrix's, which holds to all orders for one defect in an endless crystal (after Mingo and others, 2010). It's averaged over the defect's orientations, multiplied by the concentration, and added to the phonon's other rates. A rate that is given for a frequency is a weighted mean over the phonons within about 12% of it, each scaled to it as the fourth power (or within about 20% and as the square, for the pure crystal's). So near a sharp resonance it can be far from the rate at that very frequency. Mass and bonds interfere, so their separate parts don't add up to the whole. A resonance here is a frequency at which one scattering channel's phase shift rises through an odd multiple of π/2, where that channel scatters as strongly as it can. It may be sharp or very broad, and is counted only if the shift goes on by at least 0.1π before it falls back. The shifts are found with the crystal's spectrum smoothed over about 0.2% of its highest frequency, so a resonance that needs a sharper feature of that spectrum, such as a flat band's edge, isn't counted. In 200 tests on coarser grids of frequencies and wavevectors, 96% gave the same result within 3%. In the others the lowest resonance moved by up to 60%, or was found on only one grid.", "The pure crystal was relaxed in each method, at 0 K and with no thermal expansion. HSE06's was relaxed in r²SCAN with the hybrid's change in the forces and stress added, as found in a supercell of 64 atoms.", "Its harmonic force constants come from moving each atom by ±0.02 Å, in r²SCAN in a supercell of 216 atoms. HSE06's and PBEsol's are those, plus the method's own difference from r²SCAN in 64 atoms. Each supercell has one k-point, away from Γ, and a cutoff of 420 eV. The dipoles' long-range part has VASP's Born charges in PBEsol, and the electronic permittivity in r²SCAN from our DFT code.", "Its third- and fourth-order constants were fitted to the forces in small, randomly shaken supercells, in r²SCAN and in PBEsol. HSE06 has no fit of its own. It takes r²SCAN's, with the third order multiplied by 1.04, the ratio of the two methods' cubic forces in one shaken supercell.", "The conductivity is the lattice's alone, with three-phonon, four-phonon and natural isotope scattering, and is a mean over directions unless one is named. Relaxation times were summed over a mesh of 29,791 wavevectors, except in the three lowest branches, which our own script summed over 6,000 distinct ones that crowd towards Γ. There the three- and four-phonon rates are interpolated, with the three-phonon ones near Γ calculated on meshes two and four times as fine. For longer waves than were calculated, both are taken to fall as the square of the frequency. What the full solution of the Boltzmann equation adds to the relaxation times' result was taken from a mesh of 9,261 wavevectors, and the tunnelling between branches was added."], "known_error": "This method missed our pass mark against measurements at 300 K. For 11 impurities that give few free carriers, r²SCAN's added thermal resistivity is typically off by a factor of 1.6, either way, where the mark was 1.5. The worst three are off by 2.5 to 3, and the conductivity itself typically by 22%. Of 21 pairs of their samples that differ clearly, 15 are in the right order. A twelfth impurity gave no result. It's much worse for dopants that give free carriers. For five in Si, 3C-SiC and GaN, the measured added resistivity is typically four times r²SCAN's, and can be far more, probably because the carriers' own scattering is left out. So these values aren't those of a crystal with that many free carriers. The change in the force constants is cut off beyond the nearest atoms, in every method alike. Against r²SCAN's own forces for a frozen sound wave, on ten dopants, that put the bonds' part of the scattering off by about 10% in the middle of the acoustic band, and by a typical factor of 1.5 (2.7 at worst) at the lowest frequencies tested, either way. Against published calculations of 12 defects, r²SCAN's added resistivity is within 40% for nine. For three shallow dopants it's about two to four times smaller than theirs, which we haven't explained."}, "results": {"r²SCAN": {"mean_conductivity_at_300_K_without_free_carriers_W_per_m_K": {"pure": 1450, "1e17 per cm³": 1410, "1e18 per cm³": 1180, "1e19 per cm³": 485, "1e20 per cm³": 83.0, "1e21 per cm³": 12.0}, "defects_per_cm3_that_lower_it_by": {"a tenth": 5e+17, "half": 4.8e+18}, "with_1e20_defects_per_cm3": {"fall_at_300_K_percent": 94, "added_thermal_resistivity_at_300_K_m_K_per_kW": 11, "conductivity_at_300_K_with_part_of_the_scattering_W_per_m_K": {"the change of mass alone": 273, "the change of the bonds alone": 82.7}, "other_conductivities_W_per_m_K": {"at 200 K": {"pure": 2620, "with_defects": 86.1}, "at 400 K": {"pure": 882, "with_defects": 79.7}, "at 600 K": {"pure": 435, "with_defects": 72.4}, "with boundaries that limit free paths to 20 nm, at 300 K": {"pure": 24.7, "with_defects": 18.0}, "with boundaries that limit free paths to 100 nm, at 300 K": {"pure": 111, "with_defects": 43.2}, "with boundaries that limit free paths to 1000 nm, at 300 K": {"pure": 617, "with_defects": 67.2}}, "below_which_half_of_the_heat_is_carried_by_relaxation_times_at_300_K": {"frequency_THz": {"pure": 5.7}, "free_path_nm": {"pure": 870}}, "mean_scattering_rates_of_phonons_at_300_K_per_ns": {"1.5 THz": {"by_the_defects": 23, "by_their_mass_alone": 0.06, "by_their_bonds_alone": 67, "in_the_pure_crystal": 3.8}, "2 THz": {"by_the_defects": 210, "by_their_mass_alone": 0.19, "by_their_bonds_alone": 190, "in_the_pure_crystal": 7.9}, "3 THz": {"by_the_defects": 64, "by_their_mass_alone": 1.0, "by_their_bonds_alone": 19, "in_the_pure_crystal": 8.1}, "4 THz": {"by_the_defects": 30, "by_their_mass_alone": 3.9, "by_their_bonds_alone": 36, "in_the_pure_crystal": 4.7}, "6 THz": {"by_the_defects": 55, "by_their_mass_alone": 29, "by_their_bonds_alone": 59, "in_the_pure_crystal": 3.8}, "8 THz": {"by_the_defects": 69, "by_their_mass_alone": 46, "by_their_bonds_alone": 69, "in_the_pure_crystal": 9.2}}}, "the_guest's_neighbours": [{"to": "2 B", "distance_Å": 2.18, "stretching_constant_eV_per_Å2": -2.1}, {"to": "2 B", "distance_Å": 2.44, "stretching_constant_eV_per_Å2": -2.1}], "As's_neighbours_in_the_pure_crystal": [{"to": "4 B", "distance_Å": 2.07, "stretching_constant_eV_per_Å2": 8.2}], "principal_stiffnesses_against_moving_that_atom_alone_eV_per_Å2": {"Cl": [3.4, 4.0, 4.2], "As in the pure crystal": [20.2, 20.2, 20.2]}}, "HSE06": {"no_result": "Its distortion in HSE06 is much like r²SCAN's, but turned or mirrored. So the force constants that HSE06 takes from r²SCAN don't fit its own, and no values are given."}, "PBEsol": {"no_result": "Its force constants in PBEsol, in the small supercell, leave one distortion unstable, but relaxing along that gained under 1 meV. So either its well is too flat for these force constants to resolve, or the single k-point has softened it, and no harmonic scattering rates can be given."}}, "structure": {"host": {"cell_in_Å": {"r²SCAN": {"a": 4.787}, "HSE06": {"a": 4.768}, "PBEsol": {"a": 4.778}}, "sites_in_r²SCAN": [["B", "4a", 0.0, 0.0, 0.0], ["As", "4c", 0.25, 0.25, 0.25]], "starting_structure": "a measured one from the Crystallography Open Database"}, "the_guest's_place_in_r²SCAN_as_fractions_of_the_cell": [0.25, 0.227, 0.25], "nearby_atoms_in_r²SCAN_in_Å_from_the_guest_with_x_along_a_and_y_in_the_plane_of_a_and_b": [["Cl", 0.0, 0.0, 0.0], ["B", -1.28, -1.2, -1.28], ["B", 1.28, -1.2, 1.28], ["B", 1.38, 1.47, -1.38], ["B", -1.37, 1.47, 1.37], ["As", -2.41, -2.31, 0.02], ["As", -0.02, -2.31, 2.41], ["As", 2.41, -2.31, -0.02], ["As", 0.02, -2.31, -2.41], ["As", -2.4, 0.12, -2.4], ["As", 2.4, 0.12, 2.4], ["As", 2.42, 0.09, -2.42], ["As", -2.42, 0.09, 2.42], ["As", 2.41, 2.52, 0.02], ["As", -0.02, 2.52, -2.41], ["As", -2.41, 2.52, -0.02], ["As", 0.02, 2.52, 2.41]]}, "notes": {"on all the methods": ["These values are for this defect alone, spread at random, with no clusters or precipitates. The higher concentrations may be far more than the crystal can dissolve.", "A charged defect comes with free carriers or with other defects that balance its charge, and their own scattering is left out, as is any heat that carriers conduct. For a shallow dopant, the free carriers can scatter more than the dopant does.", "Spin–orbit coupling is left out.", "In r²SCAN, the added resistivity at 1e20 per cm³ changes by 5.8% without the finest mesh of wavevectors, by relaxation times, and by 4.1% if the second neighbours' own force constants come from the strain alone.", "In the small supercell, one k-point leaves a force of up to 0.19 eV/Å in r²SCAN on the structure that was relaxed with several. So the defect feels its periodic images strongly there, and the other methods' differences from r²SCAN are less sure.", "The pure crystal's own force constants and scattering rates were calculated once beforehand, in 80 core-hours, which the runs below leave out.", "VASP prints its BRMIX warning once in a charged cell's first, rough run, since that starts from neutral atoms' density. That one is harmless."], "on r²SCAN": ["The guest is held so loosely that it would move by 0.32 Å (root mean square) along its softest direction at 300 K, against 0.06 Å in the pure crystal. Harmonic force constants describe that poorly, so these values are rough.", "Left free, it lost some of the symmetry of r²SCAN's structure in the small supercell, but gained only 15 meV by that. The single k-point lacks that symmetry too and is the likely cause, so it was relaxed again with the symmetry held, and that is the structure used."]}, "run_times": ["r²SCAN relaxation in VASP, 5 runs (64 to 216 atoms): 122 to 1,530 s each on 32 vCPUs (AMD EPYC, Intel Xeon).", "r²SCAN relaxation in VASP (64 atoms): 46 s on 16 vCPUs (AMD EPYC).", "r²SCAN force constants in VASP (64 atoms): 677 s on 16 vCPUs (AMD EPYC).", "the change in the force constants, and the supercell's stability, 6 runs: 2 s each on 4 vCPUs (AMD EPYC).", "r²SCAN force constants in VASP, 3 runs (216 atoms): 982 to 1,400 s each on 32 vCPUs (AMD EPYC, Intel Xeon).", "the T-matrix, and the Boltzmann equation in phono3py, 2 runs: 360 to 371 s each on 16 vCPUs (AMD EPYC).", "the scattering's phase shifts, for any resonances, 2 runs: 90 to 118 s each on 16 vCPUs (AMD EPYC).", "HSE06 relaxation in VASP, 2 runs (64 atoms): 1,491 to 1,507 s each on 16 vCPUs (AMD EPYC).", "HSE06 force constants in VASP (64 atoms): 1,563 s on 16 vCPUs (AMD EPYC).", "PBEsol relaxation in VASP, 3 runs (64 atoms): 65 to 104 s each on 16 vCPUs (AMD EPYC).", "PBEsol force constants in VASP, 2 runs (64 atoms): 98 to 179 s each on 16 vCPUs (AMD EPYC, Intel Xeon)."]}